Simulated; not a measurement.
{"formula": "CoRhIr2", "space_group": "C2/m", "property": "magnetic moments under pressure", "method": {"name": "r²SCAN, from cells of slightly less and more volume with the shape and atoms relaxed, at 0 K", "program": "dft", "known_error": "In our tests of r²SCAN on three strongly magnetic metals, the net moment's fall with pressure was within 12% of the measured one in two of them, but three times too small in YFe₂, and in 29 crystals whose d ln m/d ln V was 1 or more, another meta-GGA found no magnetic order in half, and typically differed by a factor of two in the rest."}, "notes": ["The values leave out spin–orbit coupling.", "The remaining notes are on the crystal's structure and ground state.", "r²SCAN puts the magnetic metals Cr, Fe and Co too low in energy beside many of their compounds, so one that has been made can seem unstable, most of all where that element is among its competing phases.", "r²SCAN can give a metal moments that are too large, or that the real one lacks, and can choose the wrong order."], "values": {"log_moment_slope_with_log_volume": 1.13, "hydrostatic_bulk_modulus_GPa": 299}, "structure": {"cell": {"a": 8.809, "b": 2.68, "c": 4.625, "beta": 100.4}, "sites": [["Co", "2a", 0, 0, 0], ["Rh", "2d", 0, 0.5, 0.5], ["Ir", "4i", 0.2523, 0, 0.7547]], "relaxed_in": "r²SCAN", "starting_structure": "a calculated one from the Alexandria database"}, "ground_state": {"method": "r²SCAN", "program": "dft", "energy_above_hull_meV_per_atom": 24, "magnetic_order": "antiferromagnetic"}, "notes_on_the_results": {"notes": ["With 2% less and more volume (steps of 0.02 in ln V), and the shape and atoms relaxed, in the same magnetic order, the pressure changes by +6.27 and −5.67 GPa, which is a bulk modulus of 299 GPa. Each 1% of volume changes a by 0.34%, b by 0.32% and c by 0.34%, and the angles too.", "The integral of the spin density's size, which is 0.64 μB per atom, changes by −2.32% when squeezed and by +2.20% when stretched, so d ln m/d ln V is 1.13."]}, "run_times": {"this_property": ["r²SCAN relaxation in a fixed cell, 7 runs (8 atoms, 900 k-points, spin-polarised): from 40 s (1 step) to 81 s (3 steps) on 16 vCPUs (Intel Xeon), summing to 7.0 min."]}}